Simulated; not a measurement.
{"formula": "Cu2ZnSiSe4", "space_group": "I-42m", "property": "phonon spectrum", "method": {"name": "harmonic phonons by finite displacements in r²SCAN", "program": "The DFT code for the forces and phonopy 4.13 for the interpolation, with our own scripts for the force constants and sums", "known_error": "In our tests of r²SCAN on insulators without moments, the highest optical frequency at Γ, without any longitudinal shift, was typically 1.3% from the measured one (91 crystals) and the entropy at 298 K 1.2% (62), with nine in ten within about 6 and 4%, but one soft polar mode was 30% too low."}, "notes": ["The force constants are from frozen waves at 4 distinct wavevectors, on a superlattice that is at least 11 Å across.", "The LO–TO splitting is from Born charges and ε∞ found by perturbation theory with r²SCAN.", "The optical frequencies at Γ are without the shift of the longitudinal modes.", "The sums over the modes are given whether or not the crystal survives to each temperature, and leave out anharmonicity and thermal expansion.", "An instability between the calculated wavevectors could be missed, as could a weak one to a uniform strain.", "The Debye temperature is that of a Debye spectrum with the same mean frequency, and can lie far from the usual one, which rests on the sound waves.", "The dispersion's lines are in the reciprocal axes of the conventional cell, and run from Γ up to the wave that doubles the primitive cell. A point with * is interpolated, which is least sure for the lowest branches, and can make a real mode imaginary. At ζ = 0 the longitudinal modes have their shift for that direction.", "Wavevectors q are in the reciprocal axes of the conventional cell.", "The remaining notes are on the crystal's structure and ground state.", "r²SCAN puts Cu's and Ag's filled d levels too high, so such a compound's gap is typically 0.6 to 1.1 eV too narrow, and can close."], "structure": {"cell": {"a": 5.521, "c": 11.083}, "sites": [["Cu", "4d", 0, 0.5, 0.25], ["Zn", "2a", 0, 0, 0], ["Si", "2b", 0, 0, 0.5], ["Se", "8i", 0.2367, 0.2367, 0.3748]], "relaxed_in": "r²SCAN", "starting_structure": "a calculated one from the Materials Project"}, "values": {"has_imaginary_modes": false, "highest_frequency_cm-1": 417, "optical_frequencies_at_gamma_cm-1": [65, 65, 74, 101, 101, 102, 160, 165, 165, 180, 186, 197, 197, 199, 199, 211, 217, 221, 375, 375, 403], "highest_longitudinal_frequency_at_gamma_cm-1": 417, "frequencies_at_zone_boundary_cm-1": {"q = (1/2, 1/2, 0)": [48, 56, 59, 60, 61, 73, 89, 90, 146, 146, 156, 161, 190, 190, 193, 193, 198, 209, 214, 214, 218, 382, 395, 410], "q = (0, 0, 1)": [55, 55, 58, 63, 63, 85, 90, 90, 116, 126, 170, 170, 195, 196, 196, 197, 197, 201, 208, 210, 212, 384, 384, 417], "q = (1/2, 0, 1/2)": [58, 60, 64, 65, 79, 92, 99, 102, 131, 131, 152, 160, 178, 192, 195, 196, 203, 208, 210, 213, 218, 384, 386, 396]}, "dispersion_cm-1": {"(ζ, 0, 0)": {"ζ = 0": [0, 0, 0, 65, 65, 74, 101, 101, 102, 160, 165, 171, 180, 186, 197, 198, 199, 209, 211, 217, 221, 375, 392, 403], "ζ = 1/4*": [37, 41, 61, 68, 70, 75, 95, 100, 104, 159, 160, 162, 181, 184, 196, 199, 204, 208, 213, 215, 218, 378, 393, 396], "ζ = 1/2*": [57, 59, 65, 66, 80, 92, 99, 102, 121, 140, 150, 162, 178, 190, 193, 201, 203, 207, 211, 212, 219, 383, 390, 393], "ζ = 3/4*": [55, 60, 61, 70, 72, 90, 91, 94, 123, 134, 158, 167, 183, 195, 195, 197, 202, 205, 207, 210, 215, 384, 388, 405], "ζ = 1": [55, 55, 58, 63, 63, 85, 90, 90, 116, 126, 170, 170, 195, 196, 196, 197, 197, 201, 208, 210, 212, 384, 384, 417]}, "(ζ, ζ, 0)": {"ζ = 0": [0, 0, 0, 65, 65, 74, 101, 101, 102, 160, 165, 171, 180, 186, 197, 198, 199, 209, 211, 217, 221, 375, 392, 403], "ζ = 1/8*": [22, 30, 47, 65, 70, 73, 97, 97, 106, 160, 163, 164, 182, 183, 197, 198, 203, 205, 211, 219, 220, 378, 391, 400], "ζ = 1/4*": [40, 57, 64, 70, 70, 81, 86, 100, 108, 151, 160, 163, 181, 186, 195, 197, 204, 208, 212, 216, 219, 385, 388, 397], "ζ = 3/8*": [50, 59, 62, 63, 71, 77, 85, 91, 129, 151, 157, 162, 182, 189, 193, 197, 203, 210, 212, 214, 218, 384, 392, 404], "ζ = 1/2": [48, 56, 59, 60, 61, 73, 89, 90, 146, 146, 156, 161, 190, 190, 193, 193, 198, 209, 214, 214, 218, 382, 395, 410]}, "(0, 0, ζ)": {"ζ = 0": [0, 0, 0, 65, 65, 74, 101, 101, 102, 163, 165, 165, 180, 186, 197, 197, 199, 199, 211, 219, 221, 375, 375, 417], "ζ = 1/4*": [20, 20, 32, 65, 65, 72, 99, 99, 101, 161, 166, 166, 182, 187, 197, 197, 198, 198, 210, 219, 220, 376, 376, 417], "ζ = 1/2*": [37, 37, 62, 64, 64, 66, 95, 95, 98, 153, 168, 168, 188, 190, 196, 196, 198, 198, 208, 217, 218, 380, 380, 417], "ζ = 3/4*": [50, 50, 61, 64, 64, 82, 91, 91, 102, 140, 169, 169, 194, 196, 196, 196, 198, 198, 208, 212, 215, 383, 383, 417], "ζ = 1": [55, 55, 58, 63, 63, 85, 90, 90, 116, 126, 170, 170, 195, 196, 196, 197, 197, 201, 208, 210, 212, 384, 384, 417]}}, "density_of_states": {"bin_width_cm-1": 25, "percent_of_modes": [0, 3, 18, 12, 3, 5, 9, 17, 21, 0, 0, 0, 0, 0, 0, 10, 3]}, "mean_frequency_cm-1": 173, "mean_frequency_by_element_cm-1": {"Cu": 123, "Zn": 136, "Si": 345, "Se": 164}, "debye_temperature_of_the_mean_frequency_K": 332, "widest_gap_cm-1": 153, "branch_groups": [{"branches": 12, "range_cm-1": [0, 171], "kinetic_energy_percent": {"Se": 43, "Cu": 37, "Zn": 16}}, {"branches": 9, "range_cm-1": [178, 222], "kinetic_energy_percent": {"Se": 70, "Cu": 18, "Zn": 12}}, {"branches": 3, "range_cm-1": [375, 417], "kinetic_energy_percent": {"Si": 84, "Se": 16}}], "zero_point_energy_meV_per_atom": 32.2, "vibrational_free_energy_meV_per_atom": {"50 K": 31, "100 K": 27, "200 K": 7, "298 K": -24, "600 K": -162, "1000 K": -404}, "vibrational_entropy_J_per_K_mol_atoms": {"50 K": 4.5, "100 K": 12.7, "200 K": 25.8, "298 K": 34.7, "600 K": 51.5, "1000 K": 64.1}, "isochoric_heat_capacity_J_per_K_mol_atoms": {"50 K": 8.0, "100 K": 15.7, "200 K": 21.5, "298 K": 23.2, "600 K": 24.5, "1000 K": 24.8}, "isochoric_specific_heat_at_298_K_J_per_g_K": 0.346, "mean_on_site_force_constant_N_per_m": {"Cu": 69, "Zn": 87, "Si": 216, "Se": 150}, "rms_displacement_along_one_axis_at_298_K_Å": {"Cu": 0.126, "Zn": 0.114, "Si": 0.088, "Se": 0.095}, "rms_displacement_along_one_axis_at_0_K_Å": {"Cu": 0.053, "Zn": 0.049, "Si": 0.048, "Se": 0.042}, "rms_displacement_by_axis_at_298_K_Å": {"Cu": {"c": 0.126, "perpendicular to c": 0.126}, "Zn": {"c": 0.117, "perpendicular to c": 0.112}, "Si": {"c": 0.088, "perpendicular to c": 0.088}, "Se": {"c": 0.093, "perpendicular to c": 0.095}}}, "ground_state": {"method": "r²SCAN", "program": "dft", "energy_above_hull_meV_per_atom": 6, "magnetic_order": "none"}, "notes_on_the_results": {"notes": ["The zone's boundary is listed only where a wave doubles the cell. The softest mode there has 55% of its kinetic energy on Cu and 45% on Se, and moves the atoms mostly perpendicular to c. Cu moves furthest.", "The remaining notes are on the crystal's structure and ground state.", "Another structure of this formula, one from the Materials Project in space group I-4, lies 6 meV per atom below the crystal."]}, "run_times": {"this_property": ["r²SCAN single point (8 atoms, 8×8×8 k-mesh): 32 s on 4 vCPUs (AMD EPYC).", "r²SCAN single point, 34 runs: from 27 s (8 atoms, 8×8×8 k-mesh) to 88 s (16 atoms, 256 k-points) on 16 vCPUs, summing to 34 min.", "r²SCAN DFPT permittivity and Born charges with their ground state (8 atoms, 245 k-points, 980-point k-mesh for the density and further k-points of its own for the field's response): 49 s on 16 vCPUs (AMD EPYC).", "phonopy, phonon spectrum and thermal properties from given force constants (8 atoms): 2 s on 4 vCPUs (AMD EPYC).", "phonopy, phonon density of states from given force constants (8 atoms): 2 s on 4 vCPUs (AMD EPYC).", "phonopy, phonon dispersion from given force constants (8 atoms): 1 s on 4 vCPUs (AMD EPYC).", "Together these used 9.3 vCPU-hours."]}}